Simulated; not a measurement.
{"material": "amorphous Zn₇₂Si₂₈ oxide", "family": "amorphous oxide semiconductors", "design": {"base": "Zn", "second": "Si", "second_percent": 28, "third": null, "third_percent": 0, "fourth": null, "fourth_percent": 0}, "nominal_atomic_percent": {"O": 56.14, "Si": 12.28, "Zn": 31.58}, "method": "The learned potential PET-MAD-S 1.6 cooled 6 melts of about 98 atoms (starting temperature 3300 to 4000 K) at 73 to 89 K/ps, with its pressure corrected to DFT's, to 45% of their starting temperature, and then to 300 K in a few ps. r²SCAN+rVV10 then relaxed each glass's atoms and volume at 0 K. Springs kept the hot anions from pairing. So fast a quench leaves more disorder than a real glass has, and the composition may really crystallise or unmix. VASP then calculated the cells in r²SCAN+rVV10 at one k-point, without spin. A cell counts as relaxed if no force is over 0.15 eV/Å. A learned potential proposes how the ions follow a strain or a field, and directions in which it slides are pinned. That can leave one cell's modulus a fifth too high. The moduli are Voigt's averages, an upper bound. Neighbours are counted within 1.32 times the cation's usual distance to its three nearest anions, and their means are over the cations. The mean bond length averages each kind of bond's median. The formation energy is from the elements' crystals and molecules, whose runs had their own cutoff and k-meshes, with no correction. The electrons' responses are plain r²SCAN's. ε∞ is from our DFT code, by perturbation theory on a 3×3×3 mesh, with the cells as VASP had relaxed them. The ions' part of κ is VASP's, with Born charges from a finite field at one k-point. The spectrum is VASP's, of independent electrons on a 3×3×3 mesh, with the empty bands raised by HSE06's shift. Tauc's line is fitted where α is 30,000 to 200,000 per cm, and no gap is given where it ends well below the cells' lowest transitions. The index is at 633 nm, from our DFT code's ε∞, with that spectrum's dispersion.", "check_against_measurements": {"summary": "Against measurements on dense films and bulk glasses of oxides and oxynitrides, this method's mean error, and its root-mean-square error in a change, were: density 1% low and 5% (45 cases); Young's modulus 18% low and 21% (29 cases); index 1% high and 3% (34 cases); dielectric constant κ 3% low and 37% (76 cases); Tauc gap 13% low and 23% (31 cases, and 1 with no value). Over amorphous materials of all sorts, they were 1% high and 2% for 50 bond lengths, and 1% high and 13% for 53 coordination numbers. No formation energy or thermal conductivity was compared. Those cases had ε∞ from VASP's finite field at one k-point, so the index and κ with our DFT code's ε∞ haven't been compared with measurements.", "properties": {"density": {"bar": "met", "least_change_taken_as_resolved": "12%"}, "Young's modulus": {"bar": "missed, with an error in a change of 21% (23% among films), against a bar of 11% and 64% for predicting no change", "least_change_taken_as_resolved": "26%"}, "refractive index": {"bar": "missed, with an error in a change of 4.1% among films, against a bar of 3.5% and 19% for predicting no change", "least_change_taken_as_resolved": "7%"}, "dielectric constant κ": {"bar": "missed, with an error in a change of 37% (45% among films), against a bar of 15% and 90% for predicting no change", "least_change_taken_as_resolved": "57%"}, "mean bond length": {"bar": "missed, with an error in a change of 2.7% among films, against a bar of 2% and 22% for predicting no change", "least_change_taken_as_resolved": "4%"}, "mean coordination number": {"bar": "missed, with an error in a change of 13% (15% among films), against a bar of 10% and 69% for predicting no change", "least_change_taken_as_resolved": "17%"}}}, "density_g_per_cm3": {"mean": 4.44, "standard_error": 0.044, "cells": 6}, "youngs_modulus_gpa": {"mean": 82.184, "standard_error": 2.486, "cells": 6}, "refractive_index": {"mean": 1.824, "standard_error": 0.014, "cells": 4}, "static_dielectric_constant": {"mean": 9.47, "standard_error": 0.262, "cells": 4}, "mean_coordination": {"mean": 4.163, "standard_error": 0.047, "cells": 6}, "mean_bond_length_angstrom": {"mean": 1.892, "standard_error": 0.003, "cells": 6}, "formation_energy_ev_per_atom": {"mean": -2.071, "standard_error": 0.005, "cells": 6}, "reuss_lower_bound_on_youngs_modulus_gpa": 72.912, "neighbours": {"O": {"Si": {"number": 0.876, "median_distance_angstrom": 1.635}, "Zn": {"number": 2.379, "median_distance_angstrom": 1.987}}, "Si": {"O": {"number": 4.014, "median_distance_angstrom": 1.635}}, "Zn": {"O": {"number": 4.22, "median_distance_angstrom": 1.987}}}, "notes_on_the_results": {"remarks": ["HSE06's highest filled and lowest empty levels at Γ, which may be a defect's, lie 3.66, 3.41, 3.43, 3.82 eV apart in the cells. It puts the six levels on each side of the gap 1.33 eV further apart, on average, than r²SCAN does.", "No Tauc gap is given, since the fitted line ends below the cells' lowest transitions.", "The cells' own indices are 1.829, 1.847, 1.836, 1.784, and those cells' mean density is 4.454 g/cm³."]}, "run_times": ["r²SCAN response to a field in our DFT code, 4 runs (98 atoms): 23 to 31 s each on one H100."]}